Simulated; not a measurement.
{"material": "amorphous Zr₆₉Hf₂₅La₆ oxynitride with 21% N", "family": "amorphous high-κ oxides", "design": {"base": "Zr", "second": "La", "second_percent": 6, "third": "Hf", "third_percent": 25, "fourth": null, "fourth_percent": 0, "nitrogen": 21}, "nominal_atomic_percent": {"Hf": 8.98, "La": 2.16, "N": 13.45, "O": 50.61, "Zr": 24.8}, "method": "One cell of this glass, which learned potentials quenched from the melt and DFT then relaxed. One cell's values scatter about the glass's. Springs kept the hot anions from pairing. So fast a quench leaves more disorder than a real glass has, and the composition may really crystallise or unmix. VASP then calculated the cells in r²SCAN+rVV10 at one k-point, without spin. A cell counts as relaxed if no force is over 0.15 eV/Å. A learned potential proposes how the ions follow a strain or a field, and directions in which it slides are pinned. That can leave one cell's modulus a fifth too high. The moduli are Voigt's averages, an upper bound. Neighbours are counted within 1.32 times the cation's usual distance to its three nearest anions, and their means are over the cations. The mean bond length averages each kind of bond's median. The formation energy is from the elements' crystals and molecules, whose runs had their own cutoff and k-meshes, with no correction. The electrons' responses are plain r²SCAN's. The spectrum is of independent electrons on a finer mesh, with the empty bands raised by HSE06's shift. Tauc's line is fitted where α is 30,000 to 200,000 per cm, and no gap is given where it ends well below the cells' lowest transitions. The index is at 633 nm, from ε∞ in a finite field, with that spectrum's dispersion.", "check_against_measurements": {"summary": "Against measurements on dense films and bulk glasses of oxides and oxynitrides, this method's mean error, and its root-mean-square error in a change, were: density 1% low and 5% (45 cases); Young's modulus 18% low and 21% (29 cases); index 1% high and 3% (34 cases); dielectric constant κ 3% low and 37% (76 cases); Tauc gap 13% low and 23% (31 cases, and 1 with no value). Over amorphous materials of all sorts, they were 1% high and 2% for 50 bond lengths, and 1% high and 13% for 53 coordination numbers. No formation energy or thermal conductivity was compared.", "properties": {"density": {"bar": "met", "least_change_taken_as_resolved": "12%"}, "Young's modulus": {"bar": "missed, with an error in a change of 21% (23% among films), against a bar of 11% and 64% for predicting no change", "least_change_taken_as_resolved": "26%"}, "refractive index": {"bar": "missed, with an error in a change of 4.1% among films, against a bar of 3.5% and 19% for predicting no change", "least_change_taken_as_resolved": "7%"}, "dielectric constant κ": {"bar": "missed, with an error in a change of 37% (45% among films), against a bar of 15% and 90% for predicting no change", "least_change_taken_as_resolved": "57%"}, "Tauc gap": {"bar": "missed, with an error in a change of 23%, against a bar of 9% and 39% for predicting no change", "least_change_taken_as_resolved": "26%"}, "mean bond length": {"bar": "missed, with an error in a change of 2.7% among films, against a bar of 2% and 22% for predicting no change", "least_change_taken_as_resolved": "4%"}, "mean coordination number": {"bar": "missed, with an error in a change of 13% (15% among films), against a bar of 10% and 69% for predicting no change", "least_change_taken_as_resolved": "17%"}}}, "known_limit": "In the comparison with measurements, five of nine films with much La or Zr had a calculated κ of 1.6 to 1.8 times the measured one, though two of LaLuO₃ had a third too little. So a rise in κ that comes from adding either may not be real.", "atoms_in_the_cell": {"Hf": 9, "La": 2, "N": 14, "O": 52, "Zr": 26}, "density_g_per_cm3": 6.616, "youngs_modulus_gpa": 133.95, "mean_coordination": 6.216, "mean_bond_length_angstrom": 2.166, "formation_energy_ev_per_atom": -3.23, "bulk_modulus_gpa": 128.376, "shear_modulus_gpa": 50.505, "failures": [], "structure_from_the_learned_potential": {"cubic_cell_side_angstrom": 11.004, "positions_angstrom": {"Hf": [[6.327, 1.859, 5.223], [0.365, 0.218, 5.346], [0.455, 5.009, 0.147], [3.268, 8.912, 6.17], [4.55, 1.298, 7.94], [1.43, 6.824, 3.352], [3.668, 4.315, 2.311], [10.052, 3.923, 4.682], [10.485, 1.363, 10.649]], "La": [[9.094, 7.308, 2.833], [5.257, 6.771, 0.443]], "N": [[1.358, 1.164, 0.626], [9.023, 0.073, 9.432], [2.053, 4.055, 0.918], [4.188, 0.096, 2.976], [10.935, 3.881, 6.527], [10.508, 2.326, 3.564], [4.966, 2.973, 9.326], [5.427, 5.41, 2.373], [2.865, 8.395, 4.163], [2.396, 9.302, 0.707], [8.21, 8.012, 5.301], [3.038, 6.347, 2.262], [5.077, 3.169, 4.229], [10.305, 3.303, 0.774]], "O": [[9.244, 0.723, 1.188], [3.22, 5.699, 4.884], [4.484, 3.043, 0.848], [2.523, 2.992, 3.363], [0.294, 7.205, 5.207], [7.015, 8.617, 10.544], [7.999, 9.39, 2.32], [1.556, 0.371, 3.641], [4.315, 0.319, 10.124], [1.141, 4.058, 9.277], [7.49, 2.92, 1.945], [9.761, 8.29, 8.62], [10.392, 1.033, 7.01], [0.705, 4.989, 4.179], [1.542, 9.2, 9.072], [6.943, 5.621, 10.026], [2.727, 7.242, 7.135], [5.342, 8.347, 2.333], [7.01, 0.316, 3.909], [9.677, 10.855, 4.115], [7.477, 2.774, 10.137], [10.041, 2.649, 8.997], [9.332, 7.95, 0.336], [0.176, 6.225, 7.627], [8.112, 3.598, 7.662], [4.574, 0.863, 5.853], [9.55, 5.435, 10.092], [3.633, 5.626, 9.878], [8.729, 5.337, 4.173], [0.772, 0.714, 9.103], [2.784, 4.059, 6.87], [1.126, 6.793, 10.333], [1.77, 1.621, 5.917], [8.485, 6.238, 7.562], [6.57, 0.024, 0.666], [1.56, 9.959, 6.274], [9.96, 9.673, 6.443], [6.82, 8.325, 8.054], [5.176, 8.216, 5.582], [4.317, 8.299, 9.78], [2.79, 1.951, 8.654], [6.008, 5.763, 4.881], [5.697, 2.861, 6.907], [10.717, 10.042, 10.871], [0.542, 8.613, 2.612], [0.103, 6.313, 1.731], [4.304, 10.098, 7.686], [6.377, 0.673, 8.784], [7.987, 5.576, 1.696], [5.541, 5.556, 7.382], [8.019, 2.834, 4.592], [7.623, 0.555, 6.454]], "Zr": [[5.963, 10.237, 2.411], [4.526, 7.003, 3.696], [8.57, 9.91, 0.381], [9.907, 7.589, 6.578], [3.091, 3.686, 10.075], [8.304, 7.242, 9.579], [5.696, 9.649, 9.147], [1.009, 2.377, 7.69], [2.497, 9.811, 2.697], [0.567, 8.329, 0.567], [5.743, 1.823, 10.87], [6.663, 7.115, 6.387], [8.262, 10.068, 5.214], [1.429, 5.439, 6.172], [8.805, 1.501, 2.977], [2.315, 10.829, 10.365], [9.884, 4.625, 8.159], [3.313, 1.424, 4.323], [0.996, 2.531, 2.046], [2.631, 7.401, 9.148], [8.37, 1.493, 8.166], [10.667, 10.136, 8.437], [6.403, 4.194, 8.614], [8.423, 4.1, 0.439], [6.94, 4.504, 3.333], [4.535, 4.473, 5.881]]}}, "structure_relaxed_by_dft": {"cubic_cell_side_angstrom": 10.987, "positions_angstrom": {"Hf": [[6.321, 1.855, 5.219], [0.334, 0.252, 5.308], [0.47, 4.993, 0.17], [3.269, 8.926, 6.133], [4.56, 1.306, 7.933], [1.461, 6.805, 3.336], [3.679, 4.285, 2.338], [10.016, 3.907, 4.692], [10.478, 1.36, 10.631]], "La": [[9.105, 7.302, 2.851], [5.18, 6.775, 0.425]], "N": [[1.372, 1.14, 0.617], [9.011, 0.083, 9.427], [2.059, 4.015, 0.944], [4.174, 0.099, 2.999], [10.922, 3.882, 6.524], [10.483, 2.271, 3.619], [4.967, 2.975, 9.32], [5.421, 5.442, 2.387], [2.864, 8.366, 4.137], [2.404, 9.28, 0.708], [8.219, 7.985, 5.28], [3.058, 6.33, 2.212], [5.046, 3.163, 4.215], [10.293, 3.282, 0.809]], "O": [[9.244, 0.722, 1.184], [3.2, 5.67, 4.822], [4.503, 3.059, 0.864], [2.496, 2.997, 3.384], [0.305, 7.183, 5.19], [6.991, 8.619, 10.523], [7.984, 9.383, 2.336], [1.54, 0.414, 3.602], [4.33, 0.335, 10.115], [1.129, 4.042, 9.29], [7.444, 2.893, 1.924], [9.744, 8.269, 8.605], [10.359, 1.034, 6.999], [0.665, 4.971, 4.154], [1.537, 9.169, 9.051], [6.926, 5.622, 10.036], [2.724, 7.243, 7.067], [5.307, 8.345, 2.304], [6.995, 0.329, 3.909], [9.647, 10.818, 4.103], [7.483, 2.767, 10.102], [10.043, 2.647, 8.985], [9.306, 7.937, 0.341], [0.215, 6.22, 7.639], [8.108, 3.597, 7.645], [4.575, 0.862, 5.851], [9.548, 5.414, 10.098], [3.604, 5.602, 9.853], [8.696, 5.344, 4.21], [0.78, 0.704, 9.086], [2.784, 4.077, 6.88], [1.123, 6.771, 10.318], [1.762, 1.627, 5.914], [8.479, 6.226, 7.56], [6.571, 0.037, 0.685], [1.565, 9.973, 6.21], [9.954, 9.654, 6.418], [6.809, 8.326, 8.024], [5.18, 8.218, 5.545], [4.276, 8.28, 9.717], [2.791, 1.943, 8.641], [5.997, 5.756, 4.876], [5.684, 2.878, 6.894], [10.701, 10.026, 10.842], [0.545, 8.603, 2.611], [0.122, 6.32, 1.723], [4.287, 10.109, 7.669], [6.371, 0.669, 8.761], [8.003, 5.539, 1.73], [5.523, 5.566, 7.375], [7.994, 2.842, 4.563], [7.602, 0.583, 6.435]], "Zr": [[5.949, 10.223, 2.419], [4.553, 7.006, 3.69], [8.555, 9.905, 0.383], [9.908, 7.569, 6.571], [3.085, 3.652, 10.07], [8.287, 7.23, 9.581], [5.683, 9.63, 9.123], [1.003, 2.369, 7.688], [2.487, 9.809, 2.682], [0.567, 8.311, 0.561], [5.759, 1.828, 10.871], [6.667, 7.095, 6.377], [8.236, 10.04, 5.222], [1.422, 5.433, 6.142], [8.77, 1.468, 2.976], [2.332, 10.807, 10.323], [9.878, 4.624, 8.165], [3.302, 1.442, 4.353], [0.999, 2.47, 2.08], [2.6, 7.35, 9.084], [8.358, 1.495, 8.145], [10.646, 10.114, 8.419], [6.393, 4.201, 8.6], [8.412, 4.077, 0.449], [6.94, 4.505, 3.329], [4.52, 4.48, 5.875]]}}, "run_times": ["melt and quench on the learned potential PET-MAD-S 1.6 (with VASP's single points, to correct its pressure), 6 runs (100 to 103 atoms): 6,902 to 14,412 s each on 4 vCPUs (AMD EPYC).", "r²SCAN+rVV10 relaxation in VASP, 6 runs (100 to 103 atoms): 672 to 1,549 s each on 16 vCPUs (AMD EPYC, Intel Xeon).", "r²SCAN response to a field in VASP, 4 runs (100 to 103 atoms): 2,494 to 3,194 s each on 16 vCPUs (AMD EPYC, Intel Xeon).", "r²SCAN+rVV10 force constants in VASP, 4 runs (100 to 103 atoms): 674 to 1,577 s each on 16 vCPUs (AMD EPYC, Intel Xeon).", "r²SCAN+rVV10 elastic constants in VASP, 6 runs (100 to 103 atoms): 1,138 to 3,465 s each on 16 vCPUs (AMD EPYC, Intel Xeon).", "HSE06 levels in VASP, 4 runs (100 to 103 atoms): 395 to 549 s each on 16 vCPUs (AMD EPYC, Intel Xeon).", "r²SCAN optical spectrum in VASP, 4 runs (100 to 103 atoms): 924 to 1,313 s each on 16 vCPUs (AMD EPYC, Intel Xeon)."]}